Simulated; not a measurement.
{"formula": "AgMn3(H2AsO4)(AsO4)2", "space_group": "C2/c", "property": "band gap", "method": {"name": "HSE06, without phonons or spin–orbit coupling", "program": "dft", "known_error": "In our tests on eight chalcogenides of divalent manganese, HSE06 missed the measured gap by 0.3 eV on average, and was about 1 eV too narrow in the one oxide."}, "notes": ["Excitations within a partly filled d shell can absorb light far below this gap.", "Coordinates of k are in the reciprocal axes of the conventional cell.", "The remaining notes are on the crystal's structure and ground state.", "r²SCAN+U can choose the wrong magnetic order, or give one to a crystal that really has none."], "caution": "The crystal's structure or ground state is in some doubt; see the notes after the results.", "structure": {"cell": {"a": 12.411, "b": 12.693, "c": 6.916, "beta": 113.56}, "sites": [["Ag", "4e", 0, 0.0039, 0.25], ["Mn", "4e", 0, 0.712, 0.25], ["Mn", "8f", 0.1999, 0.1584, 0.6114], ["H", "8f", 0.1133, 0.4834, 0.2973], ["As", "4e", 0, 0.3183, 0.25], ["As", "8f", 0.2209, 0.1174, 0.1144], ["O", "8f", 0.0341, 0.247, 0.4697], ["O", "8f", 0.1145, 0.4002, 0.2692], ["O", "8f", 0.1357, 0.4093, 0.835], ["O", "8f", 0.1496, 0.0013, 0.0999], ["O", "8f", 0.1523, 0.1776, 0.8778], ["O", "8f", 0.2113, 0.1902, 0.311]], "relaxed_in": "r²SCAN+U (U = 1.7 eV on Mn)", "starting_structure": "a measured one from the Crystallography Open Database"}, "values": {"band_gap_eV": 2.99, "gap_type": "indirect", "valence_top_at": "zone-boundary point k = (0.5, 0.5, −0.5)", "conduction_bottom_at": "Γ", "least_direct_gap_eV": 3.28, "least_direct_gap_at": "Γ", "sizes_of_the_largest_moments_within_atomic_spheres_μB": {"Mn": 4.31}}, "ground_state": {"method": "r²SCAN+U", "program": "dft", "energy_above_hull_meV_per_atom": 0, "band_gap_eV": 1.92, "magnetic_order": "antiferromagnetic", "kind_of_order_is_decided_in_this_method": false}, "notes_on_the_results": {"notes": ["The remaining notes are on the crystal's structure and ground state.", "The magnetic order is undecided, since the lowest states are too close to rank with confidence.", "The gap depends on the order: in r²SCAN+U and on the same k-points, another state, with a net moment of 5.0 μB per formula unit, has a gap that is 0.14 eV narrower."]}, "run_times": {"this_property": ["HSE06 single point with band energies (42 atoms, 18 k-points, bands at 6 k-points, spin-polarised): 1.8 min on 32 vCPUs (AMD EPYC)."]}}